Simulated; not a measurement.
{"formula": "BaSrCu2", "space_group": "P6_3mc", "property": "Bader charges", "method": {"name": "r²SCAN+rVV10, with Bader's analysis of the density", "program": "our DFT code", "known_error": "In our tests on over 100 crystals, our DFT code's and VASP's mean charges of an element differed by 0.01 e in the median, and by about 0.3 e at most, in perchlorates, where our DFT code's match a calculation with all the electrons."}, "notes": ["A Bader charge is not an oxidation state: in a salt it's usually smaller, and in an alloy it also counts how the atoms share the space.", "Our own script averages the atoms' charges, and gives any maximum of the density on a bond between two like atoms of a non-metal or metalloid to those atoms.", "Electrons between the atoms, as in an electride, count as an atom's unless the density has a maximum there."], "structure": {"cell": {"a": 4.334, "c": 16.016}, "sites": [["Ba", "2b", "1/3", "2/3", 0], ["Sr", "2b", "1/3", "2/3", 0.2547], ["Cu", "2a", 0, 0, 0.1328], ["Cu", "2b", "1/3", "2/3", 0.6329]], "relaxed_in": "r²SCAN+rVV10", "starting_structure": "a calculated one from the Open Quantum Materials Database"}, "values": {"mean_charges_e": {"Ba": 0.87, "Sr": 0.8, "Cu": -0.83}, "mean_basin_volumes_Å3": {"Ba": 40.1, "Sr": 39.1, "Cu": 25.6}}, "ground_state": {"method": "r²SCAN+rVV10", "program": "our DFT code", "energy_above_hull_meV_per_atom": 5, "magnetic_order": "none"}, "run_times": {"this_property": ["Our DFT code, r²SCAN+rVV10 single point with Bader charges (8 atoms, 576 k-points): 53 s on 4 vCPUs (AMD EPYC)."]}}